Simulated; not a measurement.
{"step": "SiH3SiH2SiH2* → SiH2SiH2* + SiH3*", "face": "tetragonal WSi₂(112)", "about": "Part of a network of reactions for the thermal atomic layer deposition of WSi2 on itself. The slab was cut from the crystal at rev-vdW-DF2's lattice (a = 3.226, c = 7.858 Å), and is 8.4 Å thick, with its lowest 57% of atoms held and Si outermost. In rev-vdW-DF2 it had the lowest surface energy of 19 endings of 9 low-index faces that aren't polar, each in its smallest cell, at chemical potentials midway between those of the film's equilibria with its two neighbouring solids. In rev-vdW-DF2's tests of this slab with Cl, CO and an adatom, a finer k-mesh than the energies' moved an energy of adsorption by up to 0.005 eV (0.3%), a wider cell (where the site was the same) by 0.04 eV (2.4%), and more held layers by 0.09 eV (5.5%), where the percentages are of those energies' mean size. Its outer atoms shift off their symmetric places, in patterns that lie within 0.02 eV a cell of one another. The film is taken to be this form of the crystal, though it may grow in another, or be amorphous.", "method": "Plane-wave PAW DFT in our DFT code. rev-vdW-DF2 made the structures and vibrations, from starts that learned potentials proposed, and r²SCAN+rVV10, optB88-vdW and RPBE are single points on those structures. optB88-vdW is close kin to rev-vdW-DF2, so their agreement shows little, and RPBE has no dispersion, so it binds large fragments too weakly. A star marks what is adsorbed. Each fragment is alone in its cell on a clean face, where a film that grows is crowded and rough. Energies are electronic, with no zero-point energy unless they say so. The slab is W24Si60, with its lowest 48 atoms held, in a cell of 1.24 nm² by 25 Å, with a dipole correction. Its k-mesh is 2×2 shifted for structures and 3×3 for energies, which are extrapolated from a Gaussian smearing of 0.2 eV. Each energy had a search for lower electronic states. rev-vdW-DF2's also tested for a magnet, and the other methods have spin only where it found one. Wavenumbers are with the slab held still, so by the reduced mass the stretch of a bond to one of its atoms is too low, by up to about half where that atom is much the lighter. Reactants and products are each at their lowest found, and apart, from runs that aren't among those timed here. Atoms count as bonded within 1.22 times the sum of their covalent radii plus 0.1 Å, and hollows of different stacking aren't told apart.", "search": "The learned potential PET-MAD began 18 scans and 40 guesses with the bonds half made, and refined the lowest, which it also tried at 24 other places. Another learned potential climbed from 32 copies of the lowest tops. DFT tried 4 of the lowest paths, and a lower one may exist. Moves between sites and conformers are taken to be faster than the step. One calculator jumped between all these structures, which is the likely cause of any warning on its trajectory's energy.", "known_errors": ["Against 15 barriers of small molecules on Ru, Rh, Ir and NiAl, derived from measurements (three are those of functionals that match molecular beams, one of them RPBE), the mean absolute error was 0.41 eV (46% of the mean size) in rev-vdW-DF2, 0.50 (55%) in r²SCAN+rVV10, 0.35 (39%) in optB88-vdW and 0.16 (18%) in RPBE. On average rev-vdW-DF2 put the 7 from the gas 0.56 eV (77%) too low, the 5 splittings on the surface 0.29 eV (31%) too low and the 3 recombinations 0.28 eV (22%) too high. In rev-vdW-DF2, 29 differences between them of over 0.2 eV (0.87 on average) were 58% off, and 86% had the right sign. So rev-vdW-DF2 missed our pass mark (0.2 eV and 25%, with differences under 50% off and 85% right in sign). RPBE met it. Trends between faces are barely tested. No measured case had a halogen, a precursor or a large ligand, or was on Mo or a silicide.", "A random 162 steps were searched again on PET-MAD alone, about three times as hard and from another seed. In rev-vdW-DF2 its top was over 0.1 eV lower (about 14% of a typical barrier) in 24, and that much higher in 11. Only 10 of the lower ones were converged saddles that lead to the products, and those were at most 0.5 eV lower.", "As a test of the program alone, VASP made r²SCAN+rVV10 single points on the same structures for 1099 steps of smaller fragments without spin. Its barriers differed from our DFT code's by a mean 0.004 eV (0.6% of their mean size), and by at most 0.03."], "outcome": "The top is a saddle that was converged on DFT's forces, with a negative curvature along its mode. DFT relaxations from its two sides gave the structures before and after it. Those could stop at 0.05 eV/Å, so either may be a shelf and no true minimum.", "top_above_the_reactants_eV": {"rev-vdW-DF2": 0.73, "r²SCAN+rVV10": 0.73, "optB88-vdW": 0.8, "RPBE": 0.81, "range": "0.08 eV, 10% of their mean size (0.07 eV without RPBE)"}, "reaction_energy_eV": {"rev-vdW-DF2": -0.93, "r²SCAN+rVV10": -1.04, "optB88-vdW": -0.9, "RPBE": -1.0, "range": "0.14 eV, 14% of their mean size (0.14 eV without RPBE)", "signs": "agree"}, "rates": {"about": "By transition-state theory, at kT/h over the highest in free energy of the top and the two sides, with no tunnelling, diffusion or count of equivalent paths. Where two fragments meet, a constant is per site, and is to be multiplied by both coverages. The adsorbate's atoms vibrate harmonically on a rigid slab, with imaginary modes and those under 50 cm⁻¹ raised to that, which understates the entropy of what is loosely bound.", "°C": [200, 300, 400], "forward": {"rev-vdW-DF2_zero_point_change_to_the_top_eV": -0.05, "rev-vdW-DF2_prefactor_over_the_top_at_300_°C_per_s": "2.4e+12", "log10_rate_constant_per_s": {"rev-vdW-DF2": [5.2, 6.5, 7.4], "r²SCAN+rVV10": [5.1, 6.4, 7.3], "optB88-vdW": [4.4, 5.8, 6.8], "RPBE": [4.3, 5.7, 6.8], "range": [0.9, 0.8, 0.6], "range_without_RPBE": [0.8, 0.7, 0.6]}}, "backward": {"rev-vdW-DF2_zero_point_change_to_the_top_eV": -0.04, "rev-vdW-DF2_prefactor_over_the_top_at_300_°C_per_s": "2.7e+12", "log10_rate_constant_per_s": {"rev-vdW-DF2": [-4.8, -1.8, 0.3], "r²SCAN+rVV10": [-6.0, -2.8, -0.5], "optB88-vdW": [-5.3, -2.2, 0.0], "RPBE": [-6.5, -3.1, -0.8], "range": [1.7, 1.3, 1.1], "range_without_RPBE": [1.2, 1.0, 0.8]}}}, "in_rev-vdW-DF2": {"apart": {"SiH3SiH2SiH2*": "Si to 1 Si", "SiH2SiH2*": "Si to 1 Si (×2)", "SiH3*": "Si to 1 Si"}, "along_the_path": {"before": {"eV_against_the_top_on_the_structures_mesh": -0.71, "parting_Si4–Si7_Å": 2.35, "bonded": "Si to 1 Si"}, "top": {"eV_against_the_top_on_the_structures_mesh": 0.0, "parting_Si4–Si7_Å": 2.6, "bonded": "Si to 1 Si (×2)"}, "after": {"eV_against_the_top_on_the_structures_mesh": -0.98, "parting_Si4–Si7_Å": 3.58, "bonded": "Si to 1 Si (×3)"}}, "at_the_top": {"bonds_to_the_slab_Å": {"Si1–Si(s)": [2.35], "Si7–Si(s)": [2.53]}, "own_bonds_Å": {"Si1–H2": 1.5, "Si1–H3": 1.5, "Si1–Si4": 2.37, "Si4–H5": 1.5, "Si4–H6": 1.51, "Si4–Si7": 2.6, "Si7–H8": 1.52, "Si7–H9": 1.5, "Si7–H10": 1.5}, "bader_charge_e": 0.02, "bader_charges_e": {"Si1": 1.34, "Si4": 1.22, "Si7": 1.85}, "work_function_eV": {"clean": 4.63, "with_it": 4.62}, "largest_move_of_a_slab_atom_Å": 0.18, "wavenumbers_cm-1": "157i 43 60 64 92 130 202 235 265 305 366 398 444 466 543 552 626 675 816 836 864 880 937 1955 2056 2083 2087 2095 2123 2136", "structure_Å": "Si1 0.00 0.00 2.37; H2 -0.02 -1.26 3.20; H3 1.04 0.91 2.94; Si4 -2.13 0.99 2.64; H5 -3.23 0.04 2.25; H6 -2.27 1.21 4.12; Si7 -3.11 3.39 2.46; H8 -3.91 4.51 1.82; H9 -1.94 4.03 3.12; H10 -4.10 2.85 3.46; Si(s) 0.40 -0.41 0.10; Si(s) -2.78 2.74 0.04"}}, "run_times": ["a search for a fragment's poses with the learned potential PET-MAD (94 atoms): 412 s on 16 vCPUs (AMD EPYC).", "a search for a step's saddles with the learned potential PET-MAD (94 atoms): 956 s on 16 vCPUs (AMD EPYC).", "rev-vdW-DF2 search for a saddle and its ends in our DFT code, with the learned potential PET-MAD choosing the steps, 2 runs (94 atoms): 404 to 1,039 s each on 16 vCPUs (AMD EPYC).", "rev-vdW-DF2 relaxation of a slab in our DFT code (84 atoms): 26 s on 16 vCPUs (AMD EPYC).", "rev-vdW-DF2 single point on a slab in our DFT code, with a search for lower electronic states, 3 runs (84 to 94 atoms): 16 to 298 s each on 16 vCPUs (AMD EPYC).", "r²SCAN+rVV10 single point on a slab in our DFT code, with a search for lower electronic states, 2 runs (84 to 94 atoms): 82 to 97 s each on 16 vCPUs (AMD EPYC).", "optB88-vdW single point on a slab in our DFT code, with a search for lower electronic states, 2 runs (84 to 94 atoms): 29 to 53 s each on 16 vCPUs (AMD EPYC).", "RPBE single point on a slab in our DFT code, with a search for lower electronic states, 2 runs (84 to 94 atoms): 19 to 29 s each on 16 vCPUs (AMD EPYC).", "searches for saddles and their ends with a learned potential, and not DFT (94 atoms): 26 s on one shared H100.", "rev-vdW-DF2 force constants of an adsorbate by finite differences in our DFT code, 2 runs (94 atoms): 379 to 400 s each on 16 vCPUs (AMD EPYC)."]}